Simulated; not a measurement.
{"reaction": "Y(SiMe3)3 → Y(SiMe3)2 + SiMe3", "what": "Loss of SiMe3 from tris(trimethylsilyl)yttrium as a radical, in the gas", "ligands": {"SiMe3": "trimethylsilyl"}, "about": "Each species is calculated as one uncharged molecule in vacuum, in its lowest form found, whatever its form in a real solid, liquid or vapour. Molecules are chosen to fill series, and some have never been made.", "series": ["Loss of SiMe3 from M(SiMe3)3 as a radical, in the gas", "Loss of X from YX3 as a radical, in the gas", "Loss of SiMe3 from Y(SiMe3)Z2 as a radical, in the gas"], "method": {"program": "The DFT code, in Gaussian basis sets, with all electrons and scalar relativity (X2C).", "structures": "Shapes, conformers and spins were searched with the learned potential OrbMol-v2. The lowest few of each spin were then relaxed in PBE0-D3(BJ), which also gave the harmonic vibrations. That used x2c-TZVPPall on C and H, and the energies' basis on other atoms.", "energies": "Single points on those structures, each with a search for lower electronic states, in x2c-TZVPPall (quadruple zeta from K on) with added diffuse functions, and with no counterpoise correction. Open shells are unrestricted, and so is a singlet where that lowers it. Each species has the spin that is lowest in ωB97M-V, which is the main method. ωB97M(2) is a double hybrid. Its second-order term can fail badly for a partly filled d shell, above all in the first row.", "CCSD(T)": "On restricted Hartree–Fock orbitals, in x2c-TZVPPall, plus MP2's change on going to x2c-QZVPPall with added diffuse functions. Hf to Hg instead have cc-pwCVTZ-PP and cc-pwCVQZ-PP, with core potentials. The valence is correlated, with any shells just under it, and the rest is frozen. It isn't extrapolated to a complete basis.", "thermal_terms": "An ideal gas at 1 bar, of rigid rotors with PBE0-D3(BJ)'s unscaled harmonic vibrations. The entropy of modes under about 100 cm⁻¹ is damped by Grimme's formula. Only one conformer counts, so entropies and free energies of floppy molecules are rough. All the methods share these terms, and the spin–orbit shift.", "charges_and_bond_orders": "Intrinsic charges and spin populations come from the DFT code's own form of intrinsic atomic orbitals, and bond orders are Wiberg–Mayer indices in similar orbitals.", "spin_orbit_coupling": "Its shift is that of self-consistent two-component PBE0, in a triple-zeta basis with spin–orbit core potentials on heavy atoms. A light degenerate radical has its first-order lowering instead, and a free F, Cl or Br atom has its hydride's shift plus that lowering (an atom's from the DFT code's built-in PBE atom)."}, "check_against_measurements": "This reaction counts as unchecked, as the check had too few cases like it. On 30 measured transition metals' bond enthalpies (nearly all to F, Cl or methyl, and none of them to Zr or Hf), ωB97M-V is off by a mean of 18 kJ/mol (4.8%), and passes the marks that were set beforehand.", "check_of_the_search": "Of 139 random reactions that were searched again, with 2.5 times the effort and other random starts, 0 of 263 species and 2 of 32 saddles came out over 4 kJ/mol lower. The largest fall in a barrier was 41 kJ/mol (13%). The reaction enthalpies moved by a mean of 0.1 kJ/mol (0.04%). That leaves out 1 whose repeat hadn't ended.", "products_less_reactants": {"enthalpy_at_298_K_kJ_per_mol": {"ωB97M-V": 228.4, "PBE0-D3(BJ)": 210.8, "r²SCAN-D4": 199.9, "ωB97M(2)": 221.4, "CCSD(T)": 232.6}, "agreement": "The 5 values agree on its sign. They span 33 kJ/mol, or 14% of ωB97M-V's.", "its_parts_kJ_per_mol": {"ωB97M-V electronic energy": 233.2, "spin–orbit shift": 0.0, "PBE0-D3(BJ) zero-point energy": -2.9, "heating to 298 K": -1.9}, "PBE0-D3(BJ)_entropy_at_298_K_J_per_mol_K": 183, "ωB97M-V_Gibbs_energy_at_1_bar_kJ_per_mol": {"298 K": 174, "500 K": 134, "700 K": 94}, "D3(BJ)_dispersion's_part_of_PBE0's_value_kJ_per_mol": 13.7}, "the_broken_bond_in_PBE0-D3(BJ)": {"ligand": "SiMe3", "distances_Å": {"Y–Si": 2.884}, "bond_order": 0.83, "relaxed_force_constant_N_per_m": 83, "ligand's_intrinsic_charge_e": -0.32, "ligand's_Bader_charge_e": -0.54, "electronic_energy_to_part_the_unrelaxed_fragments_kJ_per_mol": 222, "their_relaxation_afterwards_kJ_per_mol": {"the rest": -1, "the ligand": -6}}, "ceilings_on_the_rate": {"method": "A rough ceiling, as no path was searched: the equilibrium constant, times the rate at which the two products would rejoin if every collision of hard spheres 5 Å across did so, and at most kT/h. A barrier to rejoining, a change of spin or the need to line up makes the real rate lower, perhaps by powers of ten. It's the forward rate alone, in the high-pressure limit, so a small molecule at a reactor's pressure can be far slower, and a surface far faster. The rates aren't checked against measurements, and an error of 10 kJ/mol changes one 8-fold at 300 °C. The methods share their entropies, whose error can be tenfold too, and isn't in the spread.", "200 °C": {"log10_of_the_rate_per_s": {"ωB97M-V": -5.7, "PBE0-D3(BJ)": -3.7, "r²SCAN-D4": -2.5, "ωB97M(2)": -4.9, "CCSD(T)": -6.1}, "spread_across_methods_in_powers_of_ten": 3.6, "in_ωB97M-V": {"set_by": "the products' parting", "ΔH_kJ_per_mol": 226, "log10_of_the_prefactor_of_exp(−ΔH/RT)_per_s": 19.3}}, "300 °C": {"log10_of_the_rate_per_s": {"ωB97M-V": -1.2, "PBE0-D3(BJ)": 0.4, "r²SCAN-D4": 1.4, "ωB97M(2)": -0.6, "CCSD(T)": -1.6}, "spread_across_methods_in_powers_of_ten": 3.0, "in_ωB97M-V": {"set_by": "the products' parting", "ΔH_kJ_per_mol": 224, "log10_of_the_prefactor_of_exp(−ΔH/RT)_per_s": 19.2}}, "400 °C": {"log10_of_the_rate_per_s": {"ωB97M-V": 1.9, "PBE0-D3(BJ)": 3.3, "r²SCAN-D4": 4.1, "ωB97M(2)": 2.5, "CCSD(T)": 1.6}, "spread_across_methods_in_powers_of_ten": 2.5, "in_ωB97M-V": {"set_by": "the products' parting", "ΔH_kJ_per_mol": 222, "log10_of_the_prefactor_of_exp(−ΔH/RT)_per_s": 19.2}}}, "species": [{"species": "Y(SiMe3)3", "name": "tris(trimethylsilyl)yttrium", "formula": "C9H27Si3Y", "spin": "singlet", "starts_relaxed": {"by the learned potential": 32, "by DFT, until clearly higher": 2}, "in_PBE0-D3(BJ)": {"bonds_to_the_centre": [{"ligand": "SiMe3", "count": 3, "distances_Å": {"Y–Si": 2.883}, "bond_order": 0.84, "relaxed_force_constant_N_per_m": 83, "ligand's_intrinsic_charge_e": -0.32}], "angles_degrees": {"Si–Y–Si": [101, 103]}, "centre's_charge_e": {"intrinsic": 0.95, "Bader": 1.61}, "dipole_moment_D": 4.79, "highest_filled_level_eV": -5.42, "orbital_gap_eV": 3.4, "zero_point_energy_kJ_per_mol": 869.1, "entropy_at_298_K_J_per_mol_K": 733, "strongest_harmonic_infrared_bands_[cm⁻¹,km/mol]": [[846, 737], [1256, 104], [3027, 195], [3106, 134], [3119, 85]], "atoms_Å": "Y 0.000 0.000 0.000; C -3.076 2.282 -1.176; Si -2.127 0.757 -1.793; C -3.377 -0.674 -1.803; C -1.697 1.086 -3.612; H -2.461 3.184 -1.218; H -3.407 2.156 -0.142; H -3.965 2.457 -1.791; H -2.938 -1.587 -2.211; H -3.738 -0.902 -0.797; H -4.245 -0.416 -2.418; H -2.606 1.282 -4.190; H -1.040 1.952 -3.724; H -1.196 0.227 -4.065; C -3.088 -0.417 2.317; Si -1.314 0.219 2.557; C -1.487 1.966 3.283; C -0.549 -0.865 3.915; H -3.104 -1.443 1.943; H -3.645 0.203 1.611; H -3.626 -0.401 3.271; H -0.517 2.398 3.540; H -2.094 1.945 4.194; H -1.976 2.641 2.576; H -1.172 -0.850 4.815; H 0.450 -0.522 4.195; H -0.462 -1.905 3.590; C -1.362 -3.616 0.351; Si 0.201 -2.848 -0.407; C 0.194 -3.333 -2.243; C 1.665 -3.761 0.384; H -1.408 -3.450 1.430; H -1.377 -4.697 0.178; H -2.271 -3.196 -0.088; H -0.642 -2.874 -2.777; H 0.103 -4.419 -2.353; H 1.115 -3.025 -2.744; H 1.571 -4.841 0.230; H 2.620 -3.447 -0.045; H 1.711 -3.584 1.462"}}, {"species": "Y(SiMe3)2", "name": "bis(trimethylsilyl)yttrium", "formula": "C6H18Si2Y", "spin": "doublet", "⟨S²⟩_in_ωB97M-V": 0.751, "starts_relaxed": {"by the learned potential": 32, "by DFT, until clearly higher": 3}, "in_PBE0-D3(BJ)": {"bonds_to_the_centre": [{"ligand": "SiMe3", "count": 2, "distances_Å": {"Y–Si": 2.883}, "bond_order": 0.84, "relaxed_force_constant_N_per_m": 83, "ligand's_intrinsic_charge_e": -0.32}], "angles_degrees": {"Si–Y–Si": [101]}, "centre's_charge_e": {"intrinsic": 0.63, "Bader": 1.06}, "centre's_intrinsic_spin_population": 0.96, "dipole_moment_D": 3.32, "highest_filled_level_eV": -4.26, "orbital_gap_eV": 2.4, "zero_point_energy_kJ_per_mol": 578.8, "entropy_at_298_K_J_per_mol_K": 579, "strongest_harmonic_infrared_bands_[cm⁻¹,km/mol]": [[844, 400], [862, 156], [1256, 93], [3027, 123], [3106, 93]], "atoms_Å": "Y 0.000 0.000 0.000; C 2.598 -1.716 -2.370; Si 2.679 -0.428 -0.976; C 3.607 1.066 -1.686; C 3.801 -1.173 0.361; H 2.018 -1.354 -3.223; H 3.605 -1.954 -2.728; H 2.138 -2.647 -2.030; H 3.766 1.838 -0.929; H 4.590 0.762 -2.061; H 3.062 1.522 -2.516; H 4.774 -1.443 -0.063; H 3.364 -2.077 0.792; H 3.977 -0.469 1.177; C 0.379 -3.825 0.741; Si -0.988 -2.707 0.041; C -1.343 -3.346 -1.711; C -2.544 -3.060 1.069; H 0.612 -3.576 1.779; H 1.304 -3.737 0.166; H 0.067 -4.874 0.712; H -2.178 -2.814 -2.172; H -0.474 -3.228 -2.363; H -1.598 -4.411 -1.686; H -3.408 -2.507 0.692; H -2.404 -2.783 2.116; H -2.791 -4.125 1.036"}}, {"species": "SiMe3", "name": "trimethylsilyl radical", "formula": "C3H9Si", "smiles": "C[Si](C)C", "spin": "doublet", "⟨S²⟩_in_ωB97M-V": 0.751}], "run_times": ["search over shapes, conformers and spins, with the learned potential OrbMol-v2, 3 runs (13 to 40 atoms): 19 to 236 s each on 4 vCPUs (AMD EPYC).", "PBE0-D3(BJ) relaxations and vibrations, in the DFT code, 2 runs (27 to 40 atoms): 921 to 1,013 s each on 16 vCPUs (AMD EPYC).", "single points in four functionals, with PBE0's charges and bond orders, in the DFT code, 2 runs (27 to 40 atoms): 513 to 639 s each on 16 vCPUs (AMD EPYC).", "PBE0-D3(BJ) relaxations and vibrations, in the DFT code (13 atoms): 36 s on 4 vCPUs (AMD EPYC).", "single points in four functionals, with PBE0's charges and bond orders, in the DFT code (13 atoms): 38 s on 4 vCPUs (AMD EPYC).", "PBE0 single points without and with spin–orbit coupling, in the DFT code (40 atoms): 70 s on 16 vCPUs (AMD EPYC).", "CCSD(T) in a triple-zeta basis, and MP2 in a quadruple-zeta one, in the DFT code, 2 runs (27 to 40 atoms): 94 to 118 s each on one H200.", "PBE0 single points without and with spin–orbit coupling, in the DFT code (27 atoms): 356 s on 8 vCPUs (AMD EPYC).", "PBE0 single points without and with spin–orbit coupling, in the DFT code (13 atoms): 22 s on 4 vCPUs (AMD EPYC).", "CCSD(T) in a triple-zeta basis, and MP2 in a quadruple-zeta one, in the DFT code (13 atoms): 49 s on 16 vCPUs (AMD EPYC).", "PBE0-D3(BJ) single points of the two unrelaxed fragments, in the DFT code (27 atoms): 36 s on 16 vCPUs (AMD EPYC)."]}